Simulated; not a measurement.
{"formula": "Pd2TiIn", "space_group": "Fm-3m", "property": "vacancy", "of": {"defect": "Pd vacancy", "charge": 0}, "method": {"name": "r²SCAN supercell, relaxed in a fixed cell", "program": "dft", "known_error": "In 25 pure metals the vacancy's energy was 0.3 eV from the measured one on average and up to 1.1 eV off; no alloy or metallic compound was checked, and of magnetic compounds only two oxides, whose O vacancies were 0.3 and 0.9 eV too high."}, "notes": ["It is in a supercell of 64 atoms that repeats every 11.1 Å.", "In the compound the chemical potential of Pd is at most its element's, and wherever it is lower, the vacancy costs less by as much."], "caution": "Some of these results are doubtful; see the notes after them.", "structure": {"cell": {"a": 6.401}, "sites": [["Pd", "8c", 0.25, 0.25, 0.25], ["Ti", "4a", 0, 0, 0], ["In", "4b", 0.5, 0.5, 0.5]], "relaxed_in": "r²SCAN", "starting_structure": "a calculated one from the Materials Cloud three-dimensional crystals database, as copied in the data set Massive Atomic Diversity"}, "values": {"formation_energy_with_its_atom_put_in_its_element_eV": 1.43, "the_same_with_no_atom_moved_eV": 1.58, "element_as": "fcc Pd (space group Fm-3m, ferromagnetic in r²SCAN, unlike the real metal; the moments lower that metal by about 10 meV per Pd atom)", "change_of_net_moment_muB": 0.0}, "ground_state": {"method": "r²SCAN", "program": "dft", "energy_above_hull_meV_per_atom": 0, "magnetic_order": "none"}, "notes_on_the_results": {"notes": ["Relaxing moves the nearest atoms: 4 Ti by 0.01 Å inwards; 4 In by 0.13 Å inwards; 6 Pd by under 0.01 Å.", "A learned potential (PET-OMat) gave DFT its first guess. It finds the crystal itself ready to distort, which may be its own error, so it didn't look for other minima, and one may be lower.", "The remaining notes are on the crystal's structure and ground state.", "Learned potentials relaxed some other structures of this formula and put them higher, and DFT didn't calculate them, so one may still be lower."]}, "run_times": {"this_property": ["The learned potential PET-OMat, relaxations of a supercell with a vacancy (63 atoms, 1 defect position): 28 s on 16 vCPUs (Intel Xeon).", "r²SCAN relaxation in a fixed cell, 2 runs (3×3×3 k-mesh): 30 s (64 atoms, 4 steps) and 34 s (63 atoms, 5 steps) on 16 vCPUs (AMD EPYC).", "r²SCAN single point, 3 runs: from 3 s (4 atoms, 432 k-points) to 3.2 min (63 atoms, 3×3×3 k-mesh, spin-polarised) on 4 vCPUs, summing to 3.3 min.", "r²SCAN single point (63 atoms, 3×3×3 k-mesh, spin-polarised): 5 s on one H100 GPU.", "r²SCAN single point, 2 runs (63 atoms): 28 s (3×3×3 k-mesh) and 1.7 min (6×6×6 k-mesh) on 16 vCPUs.", "Together these used 73 vCPU-minutes and 5 s of an H100.", "Its runs, timed or not, include those on the perfect crystal, but not any shared ones behind its element's energy."]}}